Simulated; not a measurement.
{"step": "CH3OH* → CH3* + OH*", "covered_by": "acac*, 5 in the cell, or 3.1 a nm²", "abbreviations": {"acac": "acetylacetonate, C5H7O2"}, "face": "Ir(111)", "about": "Part of a network of reactions for the thermal atomic layer deposition of Ir on itself. The slab was cut from the crystal at rev-vdW-DF2's lattice (a = 3.859 Å), and is 11.1 Å thick, with its lowest 67% of atoms held. In rev-vdW-DF2's tests of this slab with Cl, CO and an adatom, a finer k-mesh than the energies' moved an energy of adsorption by up to 0.02 eV (1.0%), a wider cell (where the site was the same) by 0.05 eV (2.3%), and more held layers by 0.06 eV (2.9%), where the percentages are of those energies' mean size.", "method": "Plane-wave PAW DFT in our DFT code. rev-vdW-DF2 made the structures and vibrations, from starts that learned potentials proposed, and r²SCAN+rVV10, optB88-vdW and RPBE are single points on those structures. optB88-vdW is close kin to rev-vdW-DF2, so their agreement shows little. RPBE has no dispersion, so it binds large fragments too weakly, to the slab and to each other. A star marks what is adsorbed. Energies are electronic, with no zero-point energy unless they say so. PET-MAD ran with D3 dispersion. The slab is Ir150, with its lowest 100 atoms held, in a cell of 1.61 nm² by 30 Å, with a dipole correction. Its k-mesh is 2×2 shifted for structures and 3×3 shifted for energies, which are extrapolated from a Gaussian smearing of 0.2 eV. Each energy had a search for lower electronic states. rev-vdW-DF2's also tested for a magnet, and the other methods have spin only where it found one. In a bond or a structure the slab's atoms are marked (s) and the layer's (l), and z is from the slab's highest atom under the layer alone. Atoms count as bonded within 1.22 times the sum of their covalent radii plus 0.1 Å, and hollows of different stacking aren't told apart. Wavenumbers are with the slab held still, so by the reduced mass the stretch of a bond to one of its atoms is too low, by up to about half where that atom is much the lighter. The layer is held still too, so the stretch of a heavy atom's bond to one of its light atoms can be several times too low. The layer's copies are spectators, and whatever the equation names is added to them. Every structure has that same count, which stay whole on the slab but are arranged anew, and its energy is taken against the layer alone, as its own search arranged it, which needn't be the lowest way. What is added can squeeze the spectators into the rest of a small cell, which can cost more than on a wide face at this coverage. Only a metal atom that is added, bare or in a complex, may bond to spectators, and not if one of its ligands is their like. Any other bond to one counts as another species, and so as another step. Whether such a layer would form, or last at a process's temperature, isn't tested here. Each reactant and product is at its lowest found, in a cell of its own with the whole layer.", "the_layer_alone_in_rev-vdW-DF2": {"copies_by_their_bonds": {"C to 1 Ir; O to 1 Ir (×2)": 3, "C to 1 Ir (×2); O to 1 Ir (×2)": 2}}, "search": "The learned potential PET-MAD began 18 scans and 40 guesses with the bonds half made, tried tops in 112 further arrangements of the spectators, and refined the lowest. DFT tried 2 of its lowest paths, and a lower one may exist. Moves between sites, of the spectators too, are taken to be faster than the step.", "known_errors": ["Against 15 barriers of small molecules on Ru, Rh, Ir and NiAl, derived from measurements (three are those of functionals that match molecular beams, one of them RPBE), the mean absolute error was 0.41 eV (46% of the mean size) in rev-vdW-DF2, 0.50 (55%) in r²SCAN+rVV10, 0.35 (39%) in optB88-vdW and 0.16 (18%) in RPBE. On average rev-vdW-DF2 put the 7 from the gas 0.56 eV (77%) too low, the 5 splittings on the surface 0.29 eV (31%) too low and the 3 recombinations 0.28 eV (22%) too high. In rev-vdW-DF2, 29 differences between them of over 0.2 eV (0.87 on average) were 58% off, and 86% had the right sign. So rev-vdW-DF2 missed our pass mark (0.2 eV and 25%, with differences under 50% off and 85% right in sign). RPBE met it. Trends between faces are barely tested. No measured case had a halogen, a precursor or a large ligand, or was on Mo or a silicide.", "That check is of clean faces. Among spectators only two values were checked, water's binding among O on Ru and CO's barrier to burning among O on Rh (with 0.44 of a layer, against the measured 0.5), and the mean absolute error was 0.18 eV (20% of the mean size) in rev-vdW-DF2, 0.33 (37%) in r²SCAN+rVV10, 0.18 (21%) in optB88-vdW and 0.27 (30%) in RPBE. These are too few for a pass.", "A lower arrangement may exist. A fragment that is no step's reactant has seldom had such a start.", "Of 161 random states and tops on covered faces, a search twice as long from another seed found one lower by over 0.1 eV for 29 (18%), by 1.12 eV at most, and only a higher one for 25. It found one for 1 of the 2 that had none.", "In 14 random cases with no spin in the narrower cells, VASP's r²SCAN+rVV10 gave the saddles' heights over their two ends within 0.008 eV of this program's on average (1.0% of their mean size), and 0.04 eV at worst."], "outcome": "On the lowest proposed path DFT couldn't converge this step's saddle, so the barrier is only an estimate, which may be too high or too low. The top is no stationary point: DFT relaxed it with its reacting coordinates held where PET-MAD's path was highest, and with springs on any other bond within the adsorbate that was about to part. ", "top_above_the_reactants_eV": {"clean": {"rev-vdW-DF2": 2.15, "r²SCAN+rVV10": 2.31, "optB88-vdW": 2.13, "RPBE": 2.28}}, "top_above_the_free_molecule_eV": {"clean": {"rev-vdW-DF2": 1.44, "r²SCAN+rVV10": 1.41, "optB88-vdW": 1.41, "RPBE": 2.24}}, "top_above_the_products_eV": {"clean": {"rev-vdW-DF2": 2.18, "r²SCAN+rVV10": 2.41, "optB88-vdW": 2.16, "RPBE": 2.17}}, "reaction_energy_eV": {"covered": {"rev-vdW-DF2": 0.19, "r²SCAN+rVV10": 0.03, "optB88-vdW": 0.26, "RPBE": 0.95, "range": "0.92 eV, 257% of their mean size (0.23 eV without RPBE)", "signs": "too near zero to tell"}, "clean": {"rev-vdW-DF2": -0.03, "r²SCAN+rVV10": -0.1, "optB88-vdW": -0.03, "RPBE": 0.11}}, "in_rev-vdW-DF2": {"apart": {"CH3OH*": "it lies clear of the slab", "CH3*": "C to 1 Ir", "OH*": "O to 1 Ir"}, "at_the_top": {"bonds_to_the_slab_Å": {"C1–Ir(s)": [2.09], "H3–Ir(s)": [1.63], "O5–Ir(s)": [2.14]}, "own_bonds_Å": {"C1–H2": 1.09, "C1–H4": 1.09, "C1–O5": 1.67, "O5–H6": 1.0}, "bader_charge_e": -0.04, "bader_charges_e": {"C1": 0.09, "H2": 0.07, "H3": 0.04, "H4": 0.08, "O5": -0.91, "H6": 0.6}, "work_function_eV": {"the_layer_alone": 3.24, "with_it": 3.2}, "wavenumbers_cm-1": "419i 159i 273 314 343 361 418 787 959 1123 1170 1235 1343 1379 2004 3035 3101 3123", "to_the_nearest_spectators_Å": ["H6–O(l) 1.61", "H4–H(l) 1.86", "H2–H(l) 2.11"]}}, "notes": ["CH3OH* is bound differently on the clean face (O to 1 Ir), so the two faces' values are of unlike states.", "Some of the clean face's values are from a cell of another width."], "doubts": ["Some of these results are doubtful; see the notes after them."], "notes_on_the_results": {"doubts": ["In rev-vdW-DF2 1 of 4 starts of OH* didn't stay as they were. The lowest of those bonded to a spectator, or changed or pushed off one, 0.08 eV below the given state, which may be short-lived."]}, "run_times": ["a search for a fragment's layers with the learned potential PET-MAD (276 atoms): 7,503 s on 16 vCPUs (AMD EPYC).", "anneals by molecular dynamics, and relaxations with a learned potential, and not DFT (220 atoms): 168 s on one shared H100.", "relaxations with a learned potential, and not DFT (220 atoms): 5 s on one shared H100.", "rev-vdW-DF2 relaxation of a slab in our DFT code, 5 runs (220 atoms): 433 to 1,259 s each on 16 vCPUs (AMD EPYC, Intel Xeon).", "a run of our DFT code that needed more memory (220 atoms): 724 s on 32 vCPUs (AMD EPYC).", "rev-vdW-DF2 single point on a slab in our DFT code, with a search for lower electronic states (220 atoms): 925 s on 60 vCPUs (Intel Xeon).", "a search for a fragment's poses with the learned potential PET-MAD (156 atoms): 362 s on 16 vCPUs (AMD EPYC).", "a search for a step's saddles with the learned potential PET-MAD, 2 runs (156 to 226 atoms): 5,655 to 7,093 s each on 16 vCPUs (AMD EPYC, Intel Xeon).", "a search for a fragment's poses among spectators with the learned potential PET-MAD (226 atoms): 2,081 s on 16 vCPUs (Intel Xeon).", "rev-vdW-DF2 search for a saddle and its ends in our DFT code, with the learned potential PET-MAD choosing the steps (226 atoms): 6,473 s on 16 vCPUs (Intel Xeon).", "rev-vdW-DF2 single point on a slab in our DFT code, with a search for lower electronic states, 2 runs (220 to 226 atoms): 966 to 3,268 s each on 32 vCPUs (AMD EPYC, Intel Xeon).", "r²SCAN+rVV10 single point on a slab in our DFT code, with a search for lower electronic states, 2 runs (220 to 226 atoms): 454 to 532 s each on 32 vCPUs (AMD EPYC).", "optB88-vdW single point on a slab in our DFT code, with a search for lower electronic states, 2 runs (220 to 226 atoms): 162 to 193 s each on 32 vCPUs (AMD EPYC, Intel Xeon).", "RPBE single point on a slab in our DFT code, with a search for lower electronic states, 2 runs (220 to 226 atoms): 118 to 128 s each on 32 vCPUs (AMD EPYC).", "rev-vdW-DF2 single point on a slab in our DFT code, with a search for lower electronic states (220 atoms): 176 s on 16 vCPUs (AMD EPYC).", "rev-vdW-DF2 force constants of an adsorbate by finite differences in our DFT code (226 atoms): 2,366 s on 16 vCPUs (AMD EPYC)."]}